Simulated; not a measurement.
{"formula": "C22H30N2O12", "space_group": "P-1", "property": "refractive index and optical absorption", "method": {"name": "r²SCAN+rVV10 by independent particles, moved to HSE06's gap, without excitons, local fields, phonons or spin–orbit coupling", "program": "dft", "known_error": "In our tests on three crystals of molecules or rare-gas atoms the refractive index was 6 to 9% too high, partly because their relaxed cells are denser than the measured ones."}, "notes": ["Local fields, which are strong in a molecule or a molecular ion, would lower the index most along its bonds, and can halve the birefringence, though they hardly changed a carbonate's.", "The onsets rest on HSE06's gap, which is too narrow in such crystals, and leave out excitons, which lower a real edge and so take back much of that error, or reverse it. In our two tests, that gap lay 0.3 and 0.4 eV above the measured edge of absorption.", "Coordinates of k are in the reciprocal axes of the conventional cell.", "The remaining notes are on the crystal's structure and ground state.", "In a crystal of molecules, the gap in r²SCAN+rVV10 was typically 35 to 45% narrower than by G₀W₀ in our tests."], "structure": {"cell": {"a": 8.152, "b": 8.527, "c": 8.712, "alpha": 88.83, "beta": 87.19, "gamma": 65.42}, "sites": [["C", "2i", 0.0098, 0.1868, 0.3829], ["C", "2i", 0.1448, 0.4992, 0.587], ["C", "2i", 0.1666, 0.3488, 0.4868], ["C", "2i", 0.1798, 0.6672, 0.1501], ["C", "2i", 0.2406, 0.9059, 0.0297], ["C", "2i", 0.2568, 0.7373, 0.0199], ["C", "2i", 0.2858, 0.1572, 0.9185], ["C", "2i", 0.3049, 0.977, 0.9088], ["C", "2i", 0.338, 0.6394, 0.8892], ["C", "2i", 0.3869, 0.8795, 0.7776], ["C", "2i", 0.4029, 0.7105, 0.7676], ["H", "2i", 0.058, 0.6847, 0.4109], ["H", "2i", 0.0355, 0.2116, 0.263], ["H", "2i", 0.1226, 0.0734, 0.4235], ["H", "2i", 0.0971, 0.4847, 0.7034], ["H", "2i", 0.1148, 0.831, 0.6043], ["H", "2i", 0.176, 0.9812, 0.1308], ["H", "2i", 0.1967, 0.356, 0.0533], ["H", "2i", 0.2142, 0.3627, 0.37], ["H", "2i", 0.2607, 0.2293, 0.5375], ["H", "2i", 0.2728, 0.5106, 0.5913], ["H", "2i", 0.3089, 0.7959, 0.3507], ["H", "2i", 0.3491, 0.5086, 0.8796], ["H", "2i", 0.4371, 0.9348, 0.6834], ["H", "2i", 0.4899, 0.8138, 0.3232], ["H", "2i", 0.4623, 0.6885, 0.549], ["O", "2i", 0.1386, 0.7539, 0.2749], ["O", "2i", 0.1552, 0.5337, 0.1333], ["O", "2i", 0.206, 0.2349, 0.0476], ["O", "2i", 0.3383, 0.229, 0.8163], ["O", "2i", 0.3983, 0.8226, 0.4036], ["O", "2i", 0.4767, 0.6125, 0.641], ["N", "2i", 0.0095, 0.663, 0.5235]], "relaxed_in": "r²SCAN+rVV10", "starting_structure": "a measured one from the Crystallography Open Database"}, "values": {"refractive_index_at_long_wavelengths": 1.71, "electronic_permittivity": 2.93, "refractive_index_at_589_nm": 1.75, "refractive_index_at_589_nm_by_polarisation": {"at 33° from a": 1.51, "at 32° from c": 1.84, "at 20° from b": 1.88}, "birefringence_at_long_wavelengths": 0.316, "birefringence_at_589_nm": 0.368, "abbe_number": 22, "onset_of_direct_absorption_at_1_per_μm_eV": 3.88, "onset_above_band_gap_eV": 0.02, "onset_of_direct_absorption_at_10_per_μm_eV": 3.97, "direct_absorption_at_589_nm_per_μm": 0, "efficiency_of_an_ideal_solar_cell_0.5_μm_thick_by_direct_absorption_percent": 0.1}, "ground_state": {"method": "r²SCAN+rVV10", "program": "dft", "energy_above_hull_meV_per_atom": 146, "magnetic_order": "none"}, "notes_on_the_results": {"notes": ["Every transition is moved up by 0.82 eV, which makes the least direct gap 3.86 eV, as in HSE06. That is also its band gap.", "The transition across r²SCAN+rVV10's least direct gap, at the zone-boundary point k = (0.5, 0.5, 0.5), is forbidden or nearly so: its Kane energy 2|p|²/m is under 0.01 eV. The first transition at that point whose mean Kane energy is 1 eV or more lies 1.50 eV higher.", "Some polarisation reaches 1 per μm at 3.86 eV, and at 4.87 eV all of them do, a spread of 1.01 eV. The first polarisation lies at 38° from b and the last at 42° from a, 86° apart. In between, the strongest absorption falls back to 1.5 per μm, at 4.77 eV.", "Up to 11 eV, the mean ε₂, smoothed by 0.1 eV, has 6 peaks, of which the lowest in energy and the most prominent are 1.3 at 4.4 eV, 2.1 at 5.0 eV, 2.9 at 6.0 eV and 2.2 at 6.5 eV.", "The remaining notes are on the crystal's structure and ground state.", "Its volume ends 7% smaller than in the measured structure from which it began. The calculation leaves out thermal and zero-point expansion."]}, "run_times": {"this_property": ["HSE06 single point with band energies (66 atoms, 12 k-points, bands at 7 k-points): 30 s on 16 vCPUs (AMD EPYC).", "r²SCAN+rVV10 single point with independent-particle optics (66 atoms, 36 k-points, 244 bands, k·p interpolation between the k-points): 48 s on 16 vCPUs (AMD EPYC).", "r²SCAN+rVV10 single point with independent-particle optics (66 atoms, 36 k-points, 1 k-point for the optics, 88 empty bands): 46 s on 16 vCPUs (Intel Xeon).", "Together these used 33 vCPU-minutes."]}}